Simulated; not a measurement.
{"formula": "Zr2RhGa", "space_group": "P2_1/m", "property": "relaxed structure and formation energy", "method": {"name": "r²SCAN", "program": "dft", "known_error": "On alloys and other crystals with few anions or none in our tests, it missed measured formation enthalpies by 0.05 eV per atom and volumes by 1.5% on average. Its competing phases and elements may have used any of our builds. Put on one zero, their energies agreed within 0.13 meV per atom in nine of ten, but about one magnetic run in fifty ended in another state."}, "notes": ["A learned potential took the relaxation's first steps, and DFT finished it. No distortion of lower symmetry was looked for, except any that an order of spins or orbitals brings, so the crystal may be unstable against one.", "The hull is built from a list of measured and predicted phases of these elements, in the same method. Most of those were relaxed by a learned potential and then loosely by DFT, which in a few left the potential's cell as it was.", "In our tests the cohesive energies of 22 transition metals missed by 0.4 eV per atom on average, and a compound carries its elements' errors in proportion.", "The states at the Fermi level are averaged over about 0.1 eV.", "A label such as Zr1 counts that element's sites, in the structure's order.", "The formation energy is relative to ω-Zr (lower in r²SCAN than its usual form), fcc Rh and α-Ga.", "Our list of phases has no other structure of this formula, so none was compared."], "structure": {"cell": {"a": 5.544, "b": 4.181, "c": 7.018, "beta": 111.38}, "sites": [["Zr", "2e", 0.2003, 0.25, 0.4355], ["Zr", "2e", 0.2277, 0.25, 0.9158], ["Rh", "2e", 0.6524, 0.25, 0.2954], ["Ga", "2e", 0.6796, 0.25, 0.7894]], "relaxed_in": "r²SCAN", "before_relaxation": {"source": "a calculated one from the Alexandria database", "space_group": "P2_1/m", "cell": {"a": 5.591, "b": 4.297, "c": 6.901, "beta": 112.83}, "sites": [["Zr", "2e", 0.1872, 0.25, 0.4241], ["Zr", "2e", 0.2281, 0.25, 0.9172], ["Rh", "2e", 0.6509, 0.25, 0.3016], ["Ga", "2e", 0.6769, 0.25, 0.7866]]}}, "values": {"formation_energy_eV_per_atom": -0.732, "energy_above_hull_meV_per_atom": 66, "cohesive_energy_eV_per_atom": 5.65, "band_gap_eV": 0.0, "states_at_fermi_level_per_eV_per_atom": 0.83, "unenhanced_sommerfeld_coefficient_mJ_per_K2_per_mol_of_atoms": 1.95, "density_g_per_cm3": 7.78, "volume_Å3_per_atom": 18.94, "magnetic_order": "none", "dimensions_of_bonding": 3, "is_polar": false, "nearest_neighbours_Å": {"Rh–Ga": 2.7, "Zr–Rh": 2.73}, "neighbours": {"Zr1": "4 Rh (2 at 2.73, 1 at 2.83 and 1 at 3.01 Å), 3 Ga (2 at 2.84 and 1 at 2.90 Å) and 8 Zr at 3.32 to 3.75 Å", "Zr2": "3 Rh (2 at 2.78 and 1 at 2.84 Å), 4 Ga (1 at 2.84, 2 at 2.85 and 1 at 2.95 Å) and 8 Zr at 3.32 to 3.78 Å", "Rh": "2 Ga at 2.70 Å and 7 Zr at 2.73 to 3.01 Å", "Ga": "2 Rh at 2.70 Å and 7 Zr at 2.84 to 2.95 Å"}, "lowest_mixture_of_other_formulas": [{"formula": "ZrGa", "space_group": "I4_1/amd", "share_of_atoms": 0.5, "formation_energy_eV_per_atom": -0.724, "structure_is_from": "the Materials Project"}, {"formula": "ZrRh", "space_group": "Pnma", "share_of_atoms": 0.5, "formation_energy_eV_per_atom": -0.871, "structure_is_from": "the Materials Project"}], "energy_above_that_mixture_meV_per_atom": 66}, "notes_on_the_results": {"notes": ["No lower state came from starting with parallel or opposed spins."]}, "run_times": {"relaxation_and_ground_state": ["The learned potential PET-MAD, first guess at the structure, which DFT may not use (8 atoms): 17 s on 4 vCPUs (AMD EPYC).", "r²SCAN single point, 16 runs (8 atoms): from 13 s (64 k-points, spin-polarised) to 49 s (210 k-points, spin-polarised, light settings) on 4 vCPUs (AMD EPYC), summing to 7.5 min.", "r²SCAN single point, 3 runs: from 11 s (8 atoms, 560 k-points) to 20 s (16 atoms, 120 k-points, spin-polarised, light settings) on 16 vCPUs (AMD EPYC), summing to 43 s.", "r²SCAN relaxation (8 atoms, 270 k-points, 7 steps): 18 s on 16 vCPUs (AMD EPYC).", "r²SCAN single point with band energies (8 atoms, 294 k-points, bands at 416 k-points): 15 s on 16 vCPUs (AMD EPYC).", "Together these used 51 vCPU-minutes."]}}